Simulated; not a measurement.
{"formula": "Sr3DyRhO6", "space_group": "R-3c", "property": "refractive index and optical absorption", "method": {"name": "r²SCAN by independent particles, moved to HSE06's gap, without excitons, local fields, phonons or spin–orbit coupling", "program": "our DFT code"}, "notes": ["The 4f electrons of Dy are held in the core, so every transition from or to them is missing, and the real crystal can absorb light below these onsets.", "If this gap lies between the filled and the empty d levels of Rh, excitations within that shell can absorb light far below it.", "The onsets share the error of HSE06's gap. In our tests on 13 compounds of Ru, Rh or Os without moments, to which it gave under 2.3 eV, HSE06's gap was always wider than the measured one, by 0.35 eV on average.", "Coordinates of k are in the reciprocal axes of the conventional cell.", "The remaining notes are on the crystal's structure and ground state.", "Dy is calculated as trivalent, with its 4f electrons held in the core, so their moment and levels are left out. Its PAW file is pslibrary's, regenerated with an added f projector that was set by agreement with VASP.", "The gap in r²SCAN is usually too narrow, but the 4f levels that are left out, above all Pr's and Tb's, can really lie inside a wide gap, and make the real one narrower still."], "structure": {"cell": {"a": 9.777, "c": 11.318}, "sites": [["Sr", "18e", 0.3695, 0, 0.25], ["Dy", "6a", 0, 0, 0.25], ["Rh", "6b", 0, 0, 0], ["O", "36f", 0.0224, 0.1789, 0.3876]], "relaxed_in": "r²SCAN", "starting_structure": "a calculated one from the Materials Project"}, "values": {"refractive_index_at_long_wavelengths": 2.03, "electronic_permittivity": 4.14, "refractive_index_at_589_nm": 2.08, "refractive_index_at_589_nm_by_polarisation": {"across c": 2.04, "along c": 2.17}, "birefringence_at_long_wavelengths": 0.114, "birefringence_at_589_nm": 0.126, "abbe_number": 30, "onset_of_direct_absorption_at_1_per_μm_eV": 4.18, "onset_above_band_gap_eV": 0.12, "onset_of_direct_absorption_at_10_per_μm_eV": 4.4, "direct_absorption_at_589_nm_per_μm": 0, "efficiency_of_an_ideal_solar_cell_0.5_μm_thick_by_direct_absorption_percent": 0.0}, "ground_state": {"method": "r²SCAN", "program": "our DFT code", "energy_above_hull_meV_per_atom": 0, "magnetic_order_without_4f_moments": "none"}, "notes_on_the_results": {"notes": ["Every transition is moved up by 1.47 eV, which makes the least direct gap 4.14 eV, as in HSE06. The band gap in HSE06 is 4.06 eV, and without phonons nothing is absorbed between the two.", "The transition across r²SCAN's least direct gap, at the zone-boundary point k = (0.5, 0.5, 0), is forbidden or nearly so: its Kane energy 2|p|²/m is under 0.01 eV. The first transition at that point whose mean Kane energy is 1 eV or more lies 2.04 eV higher.", "The polarisations' onsets lie close together: their spread, from where one reaches 1 per μm to where all do, is 0.01 eV.", "Up to 11 eV, the mean ε₂, smoothed, has peaks of 1.1 at 4.5 eV, 5.7 at 6.3 eV and 5.7 at 7.1 eV."], "on_the_method": {"known_error": "We have no test with 4f electrons held in the core, and in our tests on 54 other crystals with direct gaps over 1.2 eV, it missed the refractive index measured below the gap by 3% on average."}}, "run_times": {"this_property": ["Our DFT code, HSE06 single point with band energies (22 atoms, 32 k-points, bands at 1 k-point): 71 s on 16 vCPUs (AMD EPYC).", "Our DFT code, r²SCAN single point with independent-particle optics, 2 runs (22 atoms, 54 k-points): 23 s (1 k-point for the optics, 85 empty bands) and 14 min (117 empty bands) on 4 vCPUs (AMD EPYC).", "Together these used 75 vCPU-minutes."]}}